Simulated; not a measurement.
{"formula": "Y3PdAl2", "space_group": "P4/mmm", "property": "relaxed structure and formation energy", "method": {"name": "r²SCAN", "program": "dft", "known_error": "On alloys and other crystals with few anions or none in our tests, it missed measured formation enthalpies by 0.05 eV per atom and volumes by 1.5% on average. Its competing phases and elements may have used any of our builds. Put on one zero, their energies agreed within 0.13 meV per atom in nine of ten, but about one magnetic run in fifty ended in another state."}, "notes": ["A learned potential took the relaxation's first steps, and DFT finished it. No distortion of lower symmetry was looked for, except any that an order of spins or orbitals brings, so the crystal may be unstable against one.", "The hull is built from a list of measured and predicted phases of these elements, in the same method. Most of those were relaxed by a learned potential and then loosely by DFT, which in a few left the potential's cell as it was.", "In our tests the cohesive energies of 22 transition metals missed by 0.4 eV per atom on average, and a compound carries its elements' errors in proportion.", "The states at the Fermi level are averaged over about 0.1 eV.", "A label such as Y1 counts that element's sites, in the structure's order.", "The formation energy is relative to hcp Y (ferromagnetic in r²SCAN, unlike the real metal; the moments lower that metal by about 40 meV per Y atom), fcc Pd (ferromagnetic in r²SCAN, unlike the real metal; the moments lower that metal by about 10 meV per Pd atom) and fcc Al.", "Our list of phases has no other structure of this formula, so none was compared."], "structure": {"cell": {"a": 3.563, "c": 10.773}, "sites": [["Y", "1a", 0, 0, 0], ["Y", "2g", 0, 0, 0.3427], ["Pd", "1d", 0.5, 0.5, 0.5], ["Al", "2h", 0.5, 0.5, 0.1703]], "relaxed_in": "r²SCAN", "before_relaxation": {"source": "a calculated one from the Alexandria database", "space_group": "P4/mmm", "cell": {"a": 3.591, "c": 10.678}, "sites": [["Y", "1a", 0, 0, 0], ["Y", "2g", 0, 0, 0.3409], ["Pd", "1d", 0.5, 0.5, 0.5], ["Al", "2h", 0.5, 0.5, 0.1696]]}}, "values": {"formation_energy_eV_per_atom": -0.589, "energy_above_hull_meV_per_atom": 42, "cohesive_energy_eV_per_atom": 4.53, "band_gap_eV": 0.0, "states_at_fermi_level_per_eV_per_atom": 0.36, "unenhanced_sommerfeld_coefficient_mJ_per_K2_per_mol_of_atoms": 0.85, "density_g_per_cm3": 5.18, "volume_Å3_per_atom": 22.8, "magnetic_order": "none", "dimensions_of_bonding": 3, "is_polar": false, "nearest_neighbours_Å": {"Y–Pd": 3.04, "Y–Al": 3.12}, "neighbours": {"Y1": "8 Al at 3.12 Å and 6 Y (4 at 3.56 and 2 at 3.69 Å)", "Y2": "4 Pd at 3.04 Å, 4 Al at 3.13 Å and 6 Y (1 at 3.39, 4 at 3.56 and 1 at 3.69 Å)", "Pd": "8 Y at 3.04 Å, 2 Al at 3.55 Å and 4 Pd at 3.56 Å", "Al": "8 Y (4 at 3.12 and 4 at 3.13 Å)"}, "shortest_distances_of_other_pairs_Å": {"Al–Al": 3.56}, "lowest_mixture_of_other_formulas": [{"formula": "Y3Al2", "space_group": "I4/mcm", "share_of_atoms": 0.417, "formation_energy_eV_per_atom": -0.4, "structure_is_by_analogy": true}, {"formula": "YPdAl", "space_group": "Pnma", "share_of_atoms": 0.417, "formation_energy_eV_per_atom": -0.916, "structure_is_from": "the Materials Project"}, {"formula": "Y4PdAl", "space_group": "F-43m", "share_of_atoms": 0.167, "formation_energy_eV_per_atom": -0.494, "structure_is_by_analogy": true}], "energy_above_that_mixture_meV_per_atom": 42}, "notes_on_the_results": {"notes": ["The relaxed crystal is itself among the listed phases, one from Alexandria.", "No lower state came from starting with parallel spins."]}, "run_times": {"relaxation_and_ground_state": ["The learned potential PET-MAD, first guess at the structure, which DFT may not use (6 atoms): 13 s on 4 vCPUs (AMD EPYC).", "r²SCAN single point, 5 runs (6 atoms): from 7 s (256 k-points, light settings) to 12 s (256 k-points, spin-polarised, light settings) on 4 vCPUs (AMD EPYC), summing to 49 s.", "r²SCAN relaxation (6 atoms, 288 k-points, 5 steps): 16 s on 4 vCPUs (AMD EPYC).", "r²SCAN single point with band energies (6 atoms, 324 k-points, bands at 170 k-points): 10 s on 4 vCPUs (AMD EPYC).", "Together these used 5.9 vCPU-minutes."]}}